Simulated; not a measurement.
{"formula": "SnO2", "space_group": "I4/m", "property": "effective masses", "method": {"name": "r²SCAN without spin–orbit coupling or phonons, as the bare bands' conductivity masses, averaged over each edge's carriers at 300 K", "program": "The DFT code and BoltzTraP2 26.3.1", "known_error": "We have no test on bands as narrow as its holes', whose masses depend strongly on the functional, and whose real carriers often hop as small polarons, while in our tests the electrons' masses of 12 semiconductors were 8% off HSE06's."}, "notes": ["A carrier's mass is the harmonic mean over directions.", "The distance to the next band is the least at one k-point, among the states within 0.1 eV of the edge.", "Coordinates of k are in the reciprocal axes of the conventional cell.", "The remaining notes are on the crystal's structure and ground state.", "The gap in r²SCAN is typically 20 to 30% too narrow, by our tests."], "structure": {"cell": {"a": 10.655, "c": 3.19}, "sites": [["Sn", "8h", 0.1505, 0.334, 0], ["O", "8h", 0.0412, 0.6599, 0], ["O", "8h", 0.2903, 0.6566, 0]], "relaxed_in": "r²SCAN", "starting_structure": "a calculated one from the Materials Project"}, "values": {"electron_mass_mₑ": 0.32, "electron_masses_by_direction_mₑ": {"in the ab plane": 0.36, "along c": 0.27}, "electron_density_of_states_mass_mₑ": 0.32, "effective_density_of_conduction_states_at_300_K_per_cm3": 4.5e+18, "conduction_bottom_at": "Γ", "distance_to_the_next_conduction_band_eV": 2.87, "hole_mass_mₑ": 14, "hole_masses_by_direction_mₑ": {"in the ab plane": 15, "along c": 12}, "hole_density_of_states_mass_mₑ": 14, "effective_density_of_valence_states_at_300_K_per_cm3": 1.3e+21, "valence_top_at": "zone-boundary point k = (1, 0, 0)", "distance_to_the_next_valence_band_eV": 0.0}, "measured": ["Measured on SnO2 (rutile, P42/mnm): electron mass 0.24 m_e.", "Measured on SnO2 (P42/mnm): electron mass 0.3 m_e (single crystal, in the basal plane).", "Measured on SnO2 (rutile, P42/mnm): electron mass 0.234 m_e (single crystal, along c, polaron mass, parallel to c, cyclotron resonance).", "Measured on SnO2 (P42/mnm): electron mass 0.3 m_e (density-of-states).", "Measured on SnO2 (P42/mnm): electron mass 0.234 m_e (along c, submillimetre cyclotron resonance).", "Measured on SnO2 (P42/mnm): electron mass 0.3 m_e (in the basal plane, directional mass)."], "ground_state": {"method": "r²SCAN", "program": "dft", "energy_above_hull_meV_per_atom": 107, "magnetic_order": "none"}, "notes_on_the_results": {"notes": ["The remaining notes are on the crystal's structure and ground state.", "The crystal lies 107 meV per atom above another structure of this formula, one from the Materials Project in space group P4_2/mnm."]}, "run_times": {"this_property": ["r²SCAN single point with band energies, 4 runs (12 atoms, 81 k-points): from 12 s (bands at 1 k-point) to 33 s (bands at 93 k-points) on 4 vCPUs (Intel Xeon), summing to 1.8 min.", "r²SCAN single point with band energies, 3 runs (12 atoms, 81 k-points): from 9 s (bands at 320 k-points) to 14 s (bands at 288 k-points) on 16 vCPUs (AMD EPYC), summing to 36 s.", "BoltzTraP2, band interpolation and Boltzmann transport (12 atoms, 5 bands, 467 irreducible k-points): 22 s on 4 vCPUs (AMD EPYC).", "Together these used 18 vCPU-minutes."]}}